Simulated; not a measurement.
{"formula": "Bi3SbTe6", "space_group": "P2_1/m", "property": "refractive index and optical absorption", "method": {"name": "r²SCAN+rVV10 by independent particles, moved to HSE06's gap, without excitons, local fields, phonons or spin–orbit coupling", "program": "dft", "known_error": "In our test on PbTe, whose gap spin–orbit coupling nearly closes, this method falsely made it a solar cell of 28% efficiency."}, "notes": ["Local fields would lower the index and the absorption most for light polarised perpendicular to its layers. In our tests on four layered semiconductors, that index less the one within the layers was 0.2 to 0.6 too high, so a large birefringence may be half the real one, and a small one many times too small or of the wrong sign. If p, d or f levels of Bi, Sb and Te form a band edge, spin–orbit coupling mixes them, which can shrink the spread between polarisations.", "The onsets share the error of HSE06's gap. In our tests on 56 compounds of Tl, Pb or Bi, HSE06 without spin–orbit coupling missed the measured gap by 0.5 eV on average, and was usually too wide.", "Coordinates of k are in the reciprocal axes of the conventional cell.", "The remaining notes are on the crystal's structure and ground state.", "The ground state's band edges weren't searched for again with spin–orbit coupling, so its gap with that may be too wide. The ground state's two gaps alone don't show whether spin–orbit coupling has inverted the bands.", "Without spin–orbit coupling, the gap in r²SCAN+rVV10 of a compound of Pb, Bi or Po can be far wider than the real one, as it is in PbTe and Bi₂Te₃.", "With spin–orbit coupling a gap in r²SCAN+rVV10 is usually too narrow, unless the bands are inverted, so it needn't be nearer the real one than the gap without."], "caution": "Some of these results are doubtful; see the notes after them.", "structure": {"cell": {"a": 13.019, "b": 4.34, "c": 13.323, "beta": 109.01}, "sites": [["Bi", "2e", 0.0502, 0.25, 0.3321], ["Bi", "2e", 0.424, 0.25, 0.8574], ["Bi", "2e", 0.6513, 0.25, 0.5651], ["Sb", "2e", 0.816, 0.25, 0.0295], ["Te", "2e", 0.0264, 0.25, 0.8834], ["Te", "2e", 0.2411, 0.25, 0.2613], ["Te", "2e", 0.388, 0.25, 0.0692], ["Te", "2e", 0.4337, 0.25, 0.6124], ["Te", "2e", 0.7548, 0.25, 0.2152], ["Te", "2e", 0.8688, 0.25, 0.5078]], "relaxed_in": "r²SCAN+rVV10", "starting_structure": "a calculated one from the Alexandria database"}, "values": {"refractive_index_at_long_wavelengths": 4.61, "electronic_permittivity": 21.2, "refractive_index_at_589_nm": 5.86, "refractive_index_at_589_nm_by_polarisation": {"along b": 5.25, "at 8° from c": 5.62, "nearly perpendicular to the bc plane": 6.76}, "birefringence_at_long_wavelengths": 0.607, "birefringence_at_589_nm": 1.506, "abbe_number": null, "onset_of_direct_absorption_at_1_per_μm_eV": 1.06, "onset_above_band_gap_eV": 0.11, "onset_of_direct_absorption_at_10_per_μm_eV": 1.32, "direct_absorption_at_589_nm_per_μm": 63, "efficiency_of_an_ideal_solar_cell_0.5_μm_thick_by_direct_absorption_percent": 27.8}, "ground_state": {"method": "r²SCAN+rVV10", "program": "dft", "energy_above_hull_meV_per_atom": 43, "magnetic_order": "none"}, "notes_on_the_results": {"notes": ["Spin–orbit coupling takes much of HSE06's gap, so this spectrum, which lacks it, may be far from the real one.", "Every transition is moved up by 0.19 eV, which makes the least direct gap 1.00 eV, as in HSE06. The band gap in HSE06 is 0.95 eV, and without phonons nothing is absorbed between the two.", "The transition across r²SCAN+rVV10's least direct gap, at a point near k = (0.12, 0, 0.09), is allowed: its Kane energy 2|p|²/m is 1.44 eV, as a mean over polarisations.", "Some polarisation reaches 1 per μm at 1.01 eV, and at 1.15 eV all of them do, a spread of 0.14 eV. The first polarisation lies nearly perpendicular to the bc plane and the last along b, 90° apart.", "Up to 8 eV, the mean ε₂, smoothed, has a peak of 36 at 2.3 eV.", "Light of 589 nm lies above the direct gap, so the index there is the real part of a complex one, which we haven't tested and which can change fast with the wavelength. The mean index doesn't rise from 656 nm to 486, where it is 5.67 and 4.40, so it has no Abbe number.", "Sunlight (AM1.5G) offers 51.0 mA/cm² above the band gap of 0.95 eV, of which a film 500 nm thick on a mirror, with no reflection at its front, absorbs 45.8 by direct transitions. With only the radiative loss of a perfect absorber with that gap, a film's efficiency would be 27.8%.", "Spin–orbit coupling, which is left out, narrows the least direct gap by 0.49 eV, and may move the onsets by as much. A solar cell's efficiency could be far from this one.", "Spin–orbit coupling may invert these bands, which would make this spectrum's edge false."]}, "run_times": {"this_property": ["HSE06 single point with band energies (20 atoms, 18 k-points, bands at 9 k-points): 95 s on 32 vCPUs (AMD EPYC).", "r²SCAN+rVV10 single point with independent-particle optics, 2 runs (20 atoms, 48 k-points): 36 s (1 k-point for the optics, 34 empty bands) and 35 min (121 empty bands) on 16 vCPUs (AMD EPYC).", "Together these used 10 vCPU-hours."]}}